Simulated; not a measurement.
{"series": "surface segregation, as the face changes (dopant: Ga; crystal: Ge; cover: Cl)", "what_changes": "the face", "about": "These values are gathered from the members' own records, and the series may have further members that aren't given here. A pair of members is compared in the methods that have both. The methods disagree on it if two put it in opposite orders, each by more than any stated margin, and it's otherwise too close to tell if one is within that margin. Signs are counted likewise. A percentage is null where the mean size is within the margin. Agreement between methods doesn't show that they're right.", "quantities": [{"quantity": "the segregation energy from a deep layer to the lowest site in the outermost layer of the atoms that it replaces, with any cover left in place, in eV", "methods_and_checks": ["Plane-wave PAW DFT on slabs in the DFT code, with no zero-point terms. The structures were relaxed with r²SCAN+rVV10, and any other method is a single point on those. This sort of step missed our check against measurements. Against 6 measured segregation enthalpies on Si(001) and Ge(001), r²SCAN+rVV10 was off by 0.29 eV on average (53% of their mean size), and too low in 4. On the same structures the error was 0.30 eV (53%) in HSE06-D3(BJ), 0.26 eV (47%) in rev-vdW-DF2, 0.28 eV (51%) in RPBE. Of 9 differences over 0.3 eV between those cases, r²SCAN+rVV10 had the right sign in 8, and was off by 0.39 eV (72%) on average. The references are all one laboratory's, from growth that may not have reached equilibrium, and no compound was checked. RPBE has no dispersion term, so can put a state that dispersion binds, as it does a large adsorbed molecule, far too high. The methods' agreement is therefore also counted without it. "], "members": [{"member": "(001)-2×1, in a cell of four dimers", "r²SCAN+rVV10": -0.21, "HSE06-D3(BJ)": -0.21, "rev-vdW-DF2": -0.21, "RPBE": -0.23}, {"member": "(110)", "note": "The program warned of one of its states in HSE06-D3(BJ).", "r²SCAN+rVV10": -0.12, "HSE06-D3(BJ)": 0.01, "rev-vdW-DF2": -0.23, "RPBE": -0.15}], "agreement": {"margin": 0.03, "all methods but RPBE": {"on_each_member's_sign": {"agree": 1, "disagree": 0, "too_close_to_tell": 1}, "on_each_pair's_order": {"agree": 0, "disagree": 0, "too_close_to_tell": 1}}, "all methods": {"on_each_member's_sign": {"agree": 1, "disagree": 0, "too_close_to_tell": 1}, "on_each_pair's_order": {"agree": 0, "disagree": 0, "too_close_to_tell": 1}}, "HSE06-D3(BJ) against r²SCAN+rVV10": {"on_each_member's_sign": {"agree": 1, "disagree": 0, "too_close_to_tell": 1}, "on_each_pair's_order": {"agree": 1, "disagree": 0}, "mean_difference": 0.065, "mean_absolute_difference_as_percent_of_the_mean_size": 39.4, "mean_absolute_difference_in_changes_between_members_as_percent_of_their_mean_size": 144.4}, "rev-vdW-DF2 against r²SCAN+rVV10": {"on_each_member's_sign": {"agree": 2, "disagree": 0}, "on_each_pair's_order": {"agree": 0, "disagree": 0, "too_close_to_tell": 1}, "mean_difference": -0.055, "mean_absolute_difference_as_percent_of_the_mean_size": 33.3, "mean_absolute_difference_in_changes_between_members_as_percent_of_their_mean_size": 122.2}, "RPBE against r²SCAN+rVV10": {"on_each_member's_sign": {"agree": 2, "disagree": 0}, "on_each_pair's_order": {"agree": 1, "disagree": 0}, "mean_difference": -0.025, "mean_absolute_difference_as_percent_of_the_mean_size": 15.2, "mean_absolute_difference_in_changes_between_members_as_percent_of_their_mean_size": 11.1}}}, {"quantity": "the segregation energy from a deep layer to the lowest site in the second outermost layer of the atoms that it replaces, with any cover left in place, in eV", "methods_and_checks": ["Plane-wave PAW DFT on slabs in the DFT code, with no zero-point terms. The structures were relaxed with r²SCAN+rVV10, and any other method is a single point on those. This sort of step missed our check against measurements. Against 6 measured segregation enthalpies on Si(001) and Ge(001), r²SCAN+rVV10 was off by 0.29 eV on average (53% of their mean size), and too low in 4. On the same structures the error was 0.30 eV (53%) in HSE06-D3(BJ), 0.26 eV (47%) in rev-vdW-DF2, 0.28 eV (51%) in RPBE. Of 9 differences over 0.3 eV between those cases, r²SCAN+rVV10 had the right sign in 8, and was off by 0.39 eV (72%) on average. The references are all one laboratory's, from growth that may not have reached equilibrium, and no compound was checked. RPBE has no dispersion term, so can put a state that dispersion binds, as it does a large adsorbed molecule, far too high. The methods' agreement is therefore also counted without it. "], "members": [{"member": "(001)-2×1, in a cell of four dimers", "r²SCAN+rVV10": 0.11, "HSE06-D3(BJ)": 0.11, "rev-vdW-DF2": 0.09, "RPBE": 0.08}, {"member": "(110)", "r²SCAN+rVV10": -0.03, "HSE06-D3(BJ)": 0.08, "rev-vdW-DF2": -0.14, "RPBE": -0.06}], "agreement": {"margin": 0.03, "all methods but RPBE": {"on_each_member's_sign": {"agree": 1, "disagree": 1}, "on_each_pair's_order": {"agree": 0, "disagree": 0, "too_close_to_tell": 1}}, "all methods": {"on_each_member's_sign": {"agree": 1, "disagree": 1}, "on_each_pair's_order": {"agree": 0, "disagree": 0, "too_close_to_tell": 1}}, "HSE06-D3(BJ) against r²SCAN+rVV10": {"on_each_member's_sign": {"agree": 1, "disagree": 0, "too_close_to_tell": 1}, "on_each_pair's_order": {"agree": 0, "disagree": 0, "too_close_to_tell": 1}, "mean_difference": 0.055, "mean_absolute_difference_as_percent_of_the_mean_size": 78.6, "mean_absolute_difference_in_changes_between_members_as_percent_of_their_mean_size": 78.6}, "rev-vdW-DF2 against r²SCAN+rVV10": {"on_each_member's_sign": {"agree": 1, "disagree": 0, "too_close_to_tell": 1}, "on_each_pair's_order": {"agree": 1, "disagree": 0}, "mean_difference": -0.065, "mean_absolute_difference_as_percent_of_the_mean_size": 92.9, "mean_absolute_difference_in_changes_between_members_as_percent_of_their_mean_size": 64.3}, "RPBE against r²SCAN+rVV10": {"on_each_member's_sign": {"agree": 1, "disagree": 0, "too_close_to_tell": 1}, "on_each_pair's_order": {"agree": 1, "disagree": 0}, "mean_difference": -0.03, "mean_absolute_difference_as_percent_of_the_mean_size": 42.9, "mean_absolute_difference_in_changes_between_members_as_percent_of_their_mean_size": 0.0}}}, {"quantity": "the segregation energy from a deep layer to a bare top site, whose covering atom goes to the gas as half a molecule, in eV", "methods_and_checks": ["Plane-wave PAW DFT on slabs in the DFT code, with no zero-point terms. The structures were relaxed with r²SCAN+rVV10, and any other method is a single point on those. This sort of step missed our check against measurements. Against 6 measured segregation enthalpies on Si(001) and Ge(001), r²SCAN+rVV10 was off by 0.29 eV on average (53% of their mean size), and too low in 4. On the same structures the error was 0.30 eV (53%) in HSE06-D3(BJ), 0.26 eV (47%) in rev-vdW-DF2, 0.28 eV (51%) in RPBE. Of 9 differences over 0.3 eV between those cases, r²SCAN+rVV10 had the right sign in 8, and was off by 0.39 eV (72%) on average. The references are all one laboratory's, from growth that may not have reached equilibrium, and no compound was checked. RPBE has no dispersion term, so can put a state that dispersion binds, as it does a large adsorbed molecule, far too high. The methods' agreement is therefore also counted without it. "], "members": [{"member": "(001)-2×1, in a cell of four dimers", "r²SCAN+rVV10": 1.8, "HSE06-D3(BJ)": 1.54, "rev-vdW-DF2": 1.8, "RPBE": 1.55}, {"member": "(110)", "r²SCAN+rVV10": 1.2, "HSE06-D3(BJ)": 1.04, "rev-vdW-DF2": 0.98, "RPBE": 0.53}], "agreement": {"margin": 0.03, "all methods but RPBE": {"on_each_member's_sign": {"agree": 2, "disagree": 0}, "on_each_pair's_order": {"agree": 1, "disagree": 0}}, "all methods": {"on_each_member's_sign": {"agree": 2, "disagree": 0}, "on_each_pair's_order": {"agree": 1, "disagree": 0}}, "HSE06-D3(BJ) against r²SCAN+rVV10": {"on_each_member's_sign": {"agree": 2, "disagree": 0}, "on_each_pair's_order": {"agree": 1, "disagree": 0}, "mean_difference": -0.21, "mean_absolute_difference_as_percent_of_the_mean_size": 14.0, "mean_absolute_difference_in_changes_between_members_as_percent_of_their_mean_size": 16.7}, "rev-vdW-DF2 against r²SCAN+rVV10": {"on_each_member's_sign": {"agree": 2, "disagree": 0}, "on_each_pair's_order": {"agree": 1, "disagree": 0}, "mean_difference": -0.11, "mean_absolute_difference_as_percent_of_the_mean_size": 7.3, "mean_absolute_difference_in_changes_between_members_as_percent_of_their_mean_size": 36.7}, "RPBE against r²SCAN+rVV10": {"on_each_member's_sign": {"agree": 2, "disagree": 0}, "on_each_pair's_order": {"agree": 1, "disagree": 0}, "mean_difference": -0.46, "mean_absolute_difference_as_percent_of_the_mean_size": 30.7, "mean_absolute_difference_in_changes_between_members_as_percent_of_their_mean_size": 70.0}}}]}